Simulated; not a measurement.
{"formula": "ScCu3Zn9", "space_group": "C2/m", "property": "electric field gradients and quadrupole couplings", "method": {"name": "r²SCAN", "program": "dft", "known_error": "In our tests on 74 crystals, 83 quadrupole couplings of various elements lay typically 10% from the measured ones, and within 25% four times in five, though small ones can be far off."}, "notes": ["The gradients are for atoms at rest. Vzz is the tensor's principal value of largest size. A coupling is the size of eQVzz/h, for the isotope's tabulated quadrupole moment Q (Stone, IAEA, INDC(NDS)-0833, 2021). A site's number counts its element's sites in the structure's order."], "caution": "Some of these results are doubtful; see the notes after them.", "structure": {"cell": {"a": 4.889, "b": 12.213, "c": 6.567, "beta": 111.92}, "sites": [["Sc", "2a", 0, 0, 0], ["Cu", "2c", 0, 0, 0.5], ["Cu", "4e", 0.25, 0.25, 0], ["Zn", "2d", 0, 0.5, 0.5], ["Zn", "8j", 0.1093, 0.3919, 0.2123], ["Zn", "8j", 0.1659, 0.1752, 0.3434]], "relaxed_in": "r²SCAN", "starting_structure": "a calculated one from the Alexandria database"}, "values": {"sites": {"Sc": {"Vzz_1e21_V_per_m2": 0.73, "asymmetry": 0.55, "isotope": "45Sc", "quadrupole_coupling_size_MHz": 3.88, "highest_NQR_line_MHz": 0.807}, "Cu1": {"Vzz_1e21_V_per_m2": -0.7, "asymmetry": 0.99, "isotope": "63Cu", "quadrupole_coupling_size_MHz": 3.75, "highest_NQR_line_MHz": 2.16}, "Cu2": {"Vzz_1e21_V_per_m2": -1.92, "asymmetry": 0.61, "Vzz_axis": "towards a neighbouring Cu", "isotope": "63Cu", "quadrupole_coupling_size_MHz": 10.2, "highest_NQR_line_MHz": 5.41}, "Zn1": {"Vzz_1e21_V_per_m2": -2.8, "asymmetry": 0.79, "isotope": "67Zn", "quadrupole_coupling_size_MHz": 8.25, "highest_NQR_line_MHz": 2.26}, "Zn2": {"Vzz_1e21_V_per_m2": 3.4, "asymmetry": 0.92, "isotope": "67Zn", "quadrupole_coupling_size_MHz": 10.0, "highest_NQR_line_MHz": 2.69}, "Zn3": {"Vzz_1e21_V_per_m2": 2.21, "asymmetry": 0.5, "isotope": "67Zn", "quadrupole_coupling_size_MHz": 6.52, "highest_NQR_line_MHz": 1.87}}}, "ground_state": {"method": "r²SCAN", "program": "dft", "energy_above_hull_meV_per_atom": 0, "magnetic_order": "none"}, "notes_on_the_results": {"notes": ["At Cu1, a coarser mesh of k-points changes the gradient by 5%.", "At Cu2, a coarser mesh of k-points changes the gradient by 6%.", "By Löwdin's projections, Cu1's d orbitals hold 9.80 electrons, and dxy + dx²−y² − (dxz + dyz)/2 − dz² is 0.00, with z along the axis of Vzz; Cu2's d orbitals hold 9.80 electrons, and dxy + dx²−y² − (dxz + dyz)/2 − dz² is +0.01, with z along the axis of Vzz. These counts move charge from anions to cations, so they compare only between sites with like neighbours, and to about 0.03 electron. A positive imbalance makes Vzz more positive, but uneven p orbitals, which aren't counted, often outweigh it.", "At Sc, Zn1, Zn2 and Zn3, a coarser mesh of k-points may change the gradient by up to a quarter, or by 0.04 × 10²¹ V/m² where it is small.", "Where the asymmetry is near 1, Vzz's sign and axis say little."]}, "run_times": {"this_property": ["r²SCAN single point with electric field gradients, 2 runs (13 atoms): 25 s (480 k-points) and 46 s (1,120 k-points) on 16 vCPUs (AMD EPYC).", "r²SCAN single point (13 atoms, 480 k-points): 30 s on 16 vCPUs (AMD EPYC).", "Together these used 27 vCPU-minutes."]}}